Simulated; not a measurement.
{"formula": "Ba2ZnTeO6", "space_group": "Fm-3m", "property": "surface energy and band edges", "of": {"face": "(1 1 1)", "termination": "half a plane of Zn, with BaO3 at 1.22 Å beneath it as cut"}, "method": {"name": "r²SCAN on a slab, with HSE06 for the band edges that are marked so", "program": "dft", "known_error": "In our tests on ten faces, ionisation energies were on average 0.4 eV off in HSE06 and 0.8 in r²SCAN, and up to 1.1 and 1.7 too low (MgO), and seven faces' affinities 0.3 and 0.4 eV off on average, and up to 0.9 and 1.2; the surface energy is untested."}, "notes": ["The band edges are the crystal's own, and leave out the face's states in the gap.", "The cut leaves half of one plane on each side, and a face that ends in a whole plane can have very different values.", "The cut breaks 20.9 Ba–O (2.88 Å) and 10.4 Zn–O (2.13 Å) bonds per nm², for the two new faces together.", "The slab is bare and stoichiometric. A learned potential (PET-OMat) chose its cut and starting positions, from which r²SCAN relaxed it, with its middle held. A reconstruction may have been missed.", "The values leave out spin–orbit coupling.", "The remaining notes are on the crystal's structure and ground state.", "The gap of an oxide of Zn, Cd, In or tetravalent Sn in r²SCAN is often half the real one."], "structure": {"cell": {"a": 8.148}, "sites": [["Ba", "8c", 0.25, 0.25, 0.25], ["Zn", "4a", 0, 0, 0], ["Te", "4b", 0.5, 0.5, 0.5], ["O", "24e", 0.2617, 0, 0]], "relaxed_in": "r²SCAN", "starting_structure": "a calculated one from the Materials Project", "slab": {"atoms": 100, "thickness_A": 23.5, "surface_cell": {"a": 5.76, "b": 9.98, "gamma": 90.0}}}, "values": {"surface_energy_J_per_m2": 0.95, "ionisation_energy_eV": 5.02, "electron_affinity_eV": 3.47, "ionisation_energy_hse06_eV": 5.76, "electron_affinity_hse06_eV": 3.14, "gap_at_face_eV": 1.31, "filled_surface_states_above_valence_top_eV": 0.24, "tensile_surface_stress_averaged_over_directions_N_per_m": -0.7, "outer_atoms_move_out_from_slab_middle_A": {"Zn": -0.72}}, "ground_state": {"method": "r²SCAN", "program": "dft", "energy_above_hull_meV_per_atom": 0, "magnetic_order": "none"}, "run_times": {"this_property": ["The learned potential PET-OMat, first guess at the structure, which DFT may not use (10 atoms): 10 s on 4 vCPUs (AMD EPYC).", "The learned potential PET-OMat, screening and relaxations of candidate slabs, 3 runs (at most 128 atoms): from 49 s (1 face) to 6.8 min (7 faces) on 16 vCPUs, summing to 8.6 min.", "r²SCAN relaxation in a fixed cell, 8 runs (cell with vacuum): from 13 s (30 atoms, 9 k-points, 4 steps) to 73 s (100 atoms, 6 k-points, 7 steps) on 16 vCPUs (AMD EPYC), summing to 3.7 min.", "r²SCAN single point, 6 runs (cell with vacuum): from 19 s (50 atoms, 25 k-points) to 50 s (100 atoms, 12 k-points) on 16 vCPUs (AMD EPYC), summing to 2.8 min.", "r²SCAN single point, 11 runs: from 12 s (10 atoms, 96 k-points) to 67 s (50 atoms, 16 k-points, cell with vacuum) on 4 vCPUs (AMD EPYC), summing to 5.8 min.", "r²SCAN single point with band energies, 4 runs (cell with vacuum): from 35 s (50 atoms, 25 k-points, bands at 17 k-points) to 2.1 min (100 atoms, 12 k-points, bands at 18 k-points) on 16 vCPUs (AMD EPYC), summing to 4.5 min.", "r²SCAN single point with band energies (10 atoms, 4×4×4 k-mesh, bands at 1 k-point): 6 s on 4 vCPUs (AMD EPYC).", "HSE06 single point (10 atoms, 4×4×4 k-mesh): 10 s on 16 vCPUs (AMD EPYC).", "HSE06 single point, 4 runs (cell with vacuum): from 2.3 min (30 atoms, 9 k-points) to 23 min (60 atoms, 6 k-points) on 16 vCPUs (AMD EPYC), summing to 36 min.", "Together these used 15 vCPU-hours.", "These runs were for 4 cuts of its faces together."]}}